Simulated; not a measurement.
{"formula": "Y2CSb", "space_group": "R-3m", "property": "relaxed structure and formation energy", "method": {"name": "r²SCAN", "program": "dft", "known_error": "On compounds other than oxides and halides in our tests, it missed measured formation enthalpies by 0.06 eV per atom and volumes by 1.6% on average. Its competing phases and elements may have used any of our builds. Put on one zero, their energies agreed within 0.13 meV per atom in nine of ten, but about one magnetic run in fifty ended in another state."}, "notes": ["A learned potential took the relaxation's first steps, and DFT finished it. No distortion of lower symmetry was looked for, except any that an order of spins or orbitals brings, so the crystal may be unstable against one.", "The values with spin–orbit coupling rest on a further run, with no atom moved. All the others leave it out.", "The hull is built from a list of measured and predicted phases of these elements, in the same method. Most of those were relaxed by a learned potential and then loosely by DFT, which in a few left the potential's cell as it was.", "In our tests the cohesive energies of 22 transition metals missed by 0.4 eV per atom on average, and a compound carries its elements' errors in proportion.", "The states at the Fermi level are averaged over about 0.1 eV.", "The formation energy is relative to hcp Y (ferromagnetic in r²SCAN, unlike the real metal; the moments lower that metal by about 40 meV per Y atom), graphite and rhombohedral Sb.", "Our list of phases has no other structure of this formula, so none was compared."], "values": {"formation_energy_eV_per_atom": -0.798, "energy_above_hull_meV_per_atom": 136, "cohesive_energy_eV_per_atom": 5.4, "band_gap_eV": 0.0, "states_at_fermi_level_per_eV_per_atom": 0.26, "unenhanced_sommerfeld_coefficient_mJ_per_K2_per_mol_of_atoms": 0.61, "density_g_per_cm3": 5.85, "volume_Å3_per_atom": 22.11, "magnetic_order": "none", "formation_energy_with_spin_orbit_eV_per_atom": -0.8, "band_gap_with_spin_orbit_eV": 0.0, "states_at_fermi_level_with_spin_orbit_per_eV_per_atom": 0.26, "dimensions_of_bonding": 3, "is_polar": false, "nearest_neighbours_Å": {"Y–C": 2.51, "Y–Sb": 3.22}, "neighbours": {"Y": "3 C at 2.51 Å, 3 Sb at 3.22 Å and 9 Y (3 at 3.41 and 6 at 3.69 Å)", "C": "6 Y at 2.51 Å [CY₆ octahedron, angles 85 to 95°]", "Sb": "6 Y at 3.22 Å"}, "shortest_distances_of_other_pairs_Å": {"Sb–Sb": 3.69}, "lowest_mixture_of_other_formulas": [{"formula": "YSb", "space_group": "Fm-3m", "share_of_atoms": 0.4, "formation_energy_eV_per_atom": -1.399, "structure_is_from": "the Materials Project"}, {"formula": "Y3C4", "space_group": "P4/mnc", "share_of_atoms": 0.35, "formation_energy_eV_per_atom": -0.475, "structure_is_from": "the Materials Project"}, {"formula": "Y3CSb", "space_group": "Cmcm", "share_of_atoms": 0.25, "formation_energy_eV_per_atom": -0.834, "structure_is_from": "OQMD"}], "energy_above_that_mixture_meV_per_atom": 136}, "structure": {"cell": {"a": 3.694, "c": 22.452}, "sites": [["Y", "6c", 0, 0, 0.274], ["C", "3a", 0, 0, 0], ["Sb", "3b", 0, 0, 0.5]], "relaxed_in": "r²SCAN", "before_relaxation": {"source": "a calculated one from the Alexandria database", "space_group": "R-3m", "cell": {"a": 3.684, "c": 22.675}, "sites": [["Y", "6c", 0, 0, 0.2744], ["C", "3a", 0, 0, 0], ["Sb", "3b", 0, 0, 0.5]]}}, "notes_on_the_results": {"notes": ["Through its 3 C, Y shares edges with 3 Y, and corners with 9 Y (Y–C–Y 95 to 180°). That count leaves out Sb.", "No lower state came from starting with parallel spins."]}, "run_times": {"relaxation_and_ground_state": ["The learned potential PET-MAD, first guess at the structure, which DFT may not use (4 atoms): 6 s on 4 vCPUs (AMD EPYC).", "r²SCAN single point, 4 runs (4 atoms): from 5 s (100 k-points, spin-polarised) to 15 s (432 k-points, spin-polarised, light settings) on 4 vCPUs (Intel Xeon), summing to 32 s.", "r²SCAN relaxation (4 atoms, 400 k-points, 5 steps): 9 s on 4 vCPUs (Intel Xeon).", "r²SCAN relaxation (4 atoms, 2,700 k-points, 5 steps): 12 s on 16 vCPUs (Intel Xeon).", "r²SCAN single point with band energies (4 atoms, 578 k-points, bands at 267 k-points): 24 s on 4 vCPUs (Intel Xeon).", "r²SCAN single point with density of states (4 atoms, 2,000 k-points): 30 s on 4 vCPUs (Intel Xeon).", "r²SCAN+SOC single point with density of states (4 atoms, 2,000 k-points): 19 s on 16 vCPUs (Intel Xeon).", "Together these used 15 vCPU-minutes."]}}